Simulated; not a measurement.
{"material": "amorphous Y₀.₉Nb₀.₁O₁.₆ on monolayer WSe₂", "family": "amorphous insulators on monolayer channels", "design": {"channel": "WSe2", "host": "Y", "guest": "Nb", "share": 0.1, "nitrogen": 0}, "what": "one periodic stack of partly crystallised Y₀.₉Nb₀.₁O₁.₆ and monolayer WSe₂, with two interfaces", "formula": "Nb4W12Y40H8O74Se24", "method": "A stack is periodic, with one perfect trigonal prismatic sheet of 12 formula units between the two faces of a film of the insulator. The film was melted and quenched alone by the learned potential PET-MAD, with every mass set to 25 u, and four hydrogens on each face, which extra anions balance (two H₂O in an oxide). Restraints kept it within 21 Å, the anions apart, and each hydrogen on an anion near its face. That potential, with D3's dispersion, laid the sheet on the film and set the stack's height. Then r²SCAN+rVV10 relaxed its atoms for up to about eight steps at Γ, and r²SCAN at one other k-point lined up the sheet and the film's middle by the potentials at their atoms. The insulator's edges are medians over 6 cells of the glass alone, which PET-MAD quenched and r²SCAN relaxed. They are from PBE0 with 1/ε∞ of exact exchange, in one snapshot of PET-MAD's zero-point and 300 K vibrations. The sheet is cut from the 2H crystal, as r²SCAN+rVV10 relaxes that. Its edges are the free sheet's in HSE06, each moved as spin–orbit coupling moves r²SCAN's. The code is our DFT code, but for the crystal, the spin–orbit shifts and the glass's ε∞, which are VASP's.", "check_against_measurements": {"summary": "This method failed its check, against 20 barriers for holes by photoemission on MoS₂ and WS₂ of one or more layers. A change of insulator was 1.31 eV off (root mean square), where 0.5 was allowed and predicting no change gives 1.28. The values were 1.0 eV off, and the worst, one each of TiO₂ and ZnO, 2.5 eV. Three changes of channel on silica were 0.95 eV off, against 0.57. Six conduction edges by internal photoemission were from 0.4 eV too low to 1.4 eV too high. These figures are from before hydrogen was tethered to the anions in the melt. The channel's gap, which the barrier for electrons subtracts, is unchecked, as are the density, the permittivity and the bonds.", "properties": {}}, "caveats": ["The barriers rest on the dipoles of the film's faces, which the potential and the assumed amount of hydrogen set, and the standard errors leave that out. The potential feels no long-range field, and nothing keeps a film unpolarised. So a stack's barriers are for the film's middle, between faces whose own can differ by 2 eV. An insulator that is grown on a sheet may meet it quite differently, and its screening of the sheet's gap isn't included.", "A stack has a gap if r²SCAN gives it over 0.3 eV at its one k-point. The others are averaged in, and the mean is unsound if they are the majority.", "By our own rule, a cell is partly crystallised if its cations' strongest Bragg peak is over half a perfect crystal's. Glassy ones have 0.15 to 0.4 of it, and some lie between.", "The hybrid's gaps of these glasses can miss those of real films by about 2 eV either way. Silica's is 9.9 eV against a measured 8.9 (Afanas'ev and Stesmans, 2000).", "The quick quench leaves defects in some films, such as molecules of water, or silicon with under four anions."], "this_stack": {"electron_barrier_ev": 2.147, "hole_barrier_ev": 1.79, "r2scan_gap_at_one_k_point_ev": 1.936}, "mean_of_all_stacks": {"electron_barrier_ev": 2.531, "hole_barrier_ev": 1.403, "percent_with_a_gap": 100.0}, "partly_crystallised": true, "strongest_bragg_peak_of_the_cations": 0.63, "closest_pair_across_without_hydrogen": {"atoms": "Se–O", "angstrom": 3.04}, "hydrogens_on_no_anion": 0, "oxygens_with_two_or_more_hydrogens": 0, "quench_ps": 14.4, "structure_from_learned_potential": {"lattice_angstrom": [[11.424, 0.0, 0.0], [-5.712, 9.894, 0.0], [0.0, 0.0, 23.468]], "sites_fractional": [["W", 0.2032, 0.69, 0.0647], ["Se", 0.8686, 0.3587, 0.994], ["Se", 0.8666, 0.3555, 0.1358], ["W", 0.3671, 0.0218, 0.0636], ["Se", 0.0367, 0.6899, 0.9952], ["Se", 0.0364, 0.6909, 0.1354], ["W", 0.1999, 0.189, 0.0634], ["Se", 0.8683, 0.8553, 0.9925], ["Se", 0.8671, 0.8554, 0.1352], ["W", 0.3677, 0.5231, 0.0637], ["Se", 0.0332, 0.1891, 0.9927], ["Se", 0.0344, 0.1886, 0.1352], ["W", 0.5338, 0.8556, 0.0632], ["Se", 0.2009, 0.522, 0.9936], ["Se", 0.1998, 0.5212, 0.1345], ["W", 0.5343, 0.3556, 0.0636], ["Se", 0.1996, 0.0217, 0.9927], ["Se", 0.2016, 0.024, 0.1345], ["W", 0.7019, 0.6907, 0.0633], ["Se", 0.3678, 0.3571, 0.9932], ["Se", 0.3676, 0.3557, 0.1338], ["W", 0.8686, 0.0219, 0.0639], ["Se", 0.5344, 0.6888, 0.9922], ["Se", 0.5346, 0.69, 0.1333], ["W", 0.7012, 0.1901, 0.0638], ["Se", 0.3671, 0.8551, 0.9925], ["Se", 0.3695, 0.857, 0.1349], ["W", 0.8687, 0.5235, 0.0652], ["Se", 0.5343, 0.1889, 0.9929], ["Se", 0.5333, 0.1881, 0.134], ["W", 0.0342, 0.8567, 0.0644], ["Se", 0.7021, 0.523, 0.9933], ["Se", 0.7005, 0.5234, 0.1342], ["W", 0.0332, 0.3548, 0.0644], ["Se", 0.7015, 0.0222, 0.9933], ["Se", 0.7012, 0.0228, 0.1335], ["O", 0.319, 0.3454, 0.2723], ["O", 0.2569, 0.977, 0.4536], ["Y", 0.8509, 0.7272, 0.8074], ["O", 0.4919, 0.7041, 0.349], ["O", 0.291, 0.9519, 0.2602], ["Y", 0.6453, 0.9945, 0.7025], ["Y", 0.1185, 0.6039, 0.5606], ["O", 0.8744, 0.5498, 0.7637], ["Y", 0.8831, 0.1099, 0.8135], ["Y", 0.5664, 0.7386, 0.8083], ["Y", 0.8693, 0.7585, 0.4306], ["O", 0.1191, 0.2016, 0.3991], ["Y", 0.8961, 0.0737, 0.4281], ["O", 0.5321, 0.7547, 0.7124], ["Y", 0.7482, 0.1637, 0.5126], ["O", 0.0645, 0.2378, 0.6504], ["O", 0.1858, 0.7878, 0.7209], ["Y", 0.6778, 0.6809, 0.6776], ["O", 0.7252, 0.5467, 0.4553], ["O", 0.0312, 0.5159, 0.6459], ["O", 0.0126, 0.6904, 0.4917], ["O", 0.6484, 0.0934, 0.5942], ["O", 0.6414, 0.5936, 0.7608], ["O", 0.6827, 0.685, 0.8627], ["Y", 0.652, 0.3967, 0.7416], ["O", 0.7273, 0.846, 0.4219], ["Y", 0.3991, 0.5636, 0.5576], ["O", 0.3432, 0.0407, 0.5664], ["O", 0.1806, 0.4515, 0.5379], ["Y", 0.1003, 0.2299, 0.3069], ["O", 0.3626, 0.1859, 0.3867], ["Y", 0.7092, 0.8277, 0.3249], ["O", 0.8707, 0.0511, 0.3336], ["Y", 0.3114, 0.6978, 0.6931], ["O", 0.1298, 0.2398, 0.8098], ["O", 0.9655, 0.957, 0.8176], ["O", 0.8273, 0.0186, 0.5269], ["O", 0.6055, 0.2758, 0.45], ["O", 0.9366, 0.6124, 0.2627], ["Y", 0.1829, 0.0941, 0.8131], ["O", 0.5448, 0.3544, 0.5487], ["O", 0.176, 0.718, 0.3235], ["O", 0.6239, 0.6361, 0.5853], ["Y", 0.1684, 0.4137, 0.4429], ["O", 0.2318, 0.4519, 0.3486], ["Y", 0.1842, 0.4486, 0.8153], ["Y", 0.6578, 0.2805, 0.6195], ["O", 0.771, 0.1789, 0.4118], ["O", 0.1526, 0.0588, 0.3171], ["O", 0.9631, 0.341, 0.788], ["Y", 0.7562, 0.172, 0.3192], ["O", 0.4361, 0.9282, 0.6654], ["Nb", 0.7354, 0.8455, 0.5585], ["O", 0.0509, 0.5105, 0.411], ["O", 0.6629, 0.9596, 0.7955], ["O", 0.6014, 0.6257, 0.2623], ["O", 0.4284, 0.3378, 0.7628], ["O", 0.5695, 0.3397, 0.2488], ["O", 0.1252, 0.0609, 0.5975], ["O", 0.4076, 0.5352, 0.4642], ["O", 0.724, 0.2532, 0.7013], ["Y", 0.2791, 0.3136, 0.7], ["Y", 0.4432, 0.9041, 0.5648], ["Y", 0.0224, 0.5052, 0.3121], ["O", 0.0978, 0.5465, 0.8678], ["O", 0.7594, 0.8953, 0.6354], ["Y", 0.0771, 0.8244, 0.289], ["O", 0.5548, 0.9917, 0.4839], ["Y", 0.4944, 0.772, 0.4409], ["Y", 0.3871, 0.1627, 0.2903], ["O", 0.5572, 0.7904, 0.5351], ["Y", 0.759, 0.5578, 0.5507], ["O", 0.354, 0.2155, 0.876], ["O", 0.8202, 0.2174, 0.8778], ["O", 0.2284, 0.4787, 0.7242], ["Y", 0.9812, 0.6589, 0.686], ["O", 0.9647, 0.3036, 0.2823], ["O", 0.6589, 0.3803, 0.8328], ["Y", 0.4956, 0.3874, 0.4426], ["O", 0.2953, 0.7287, 0.4944], ["Y", 0.112, 0.9087, 0.5336], ["O", 0.3257, 0.359, 0.6069], ["Y", 0.2701, 0.9725, 0.6658], ["Nb", 0.1712, 0.0518, 0.4022], ["Nb", 0.404, 0.5168, 0.3137], ["O", 0.3956, 0.8597, 0.3895], ["Y", 0.7319, 0.5274, 0.2957], ["Y", 0.0992, 0.2357, 0.5606], ["Y", 0.8734, 0.4337, 0.8433], ["O", 0.8267, 0.7291, 0.3371], ["O", 0.0232, 0.9814, 0.459], ["O", 0.5206, 0.4729, 0.3544], ["Y", 0.1796, 0.7466, 0.4218], ["O", 0.6277, 0.9462, 0.2706], ["O", 0.8037, 0.4037, 0.3419], ["O", 0.3945, 0.557, 0.8405], ["O", 0.8665, 0.0975, 0.7203], ["O", 0.0732, 0.8538, 0.3817], ["O", 0.325, 0.6839, 0.6039], ["O", 0.7427, 0.5129, 0.6485], ["O", 0.8076, 0.3831, 0.5406], ["O", 0.4408, 0.2183, 0.6501], ["O", 0.9225, 0.6466, 0.8767], ["O", 0.8583, 0.7878, 0.535], ["O", 0.98, 0.2531, 0.4864], ["O", 0.284, 0.2414, 0.5046], ["Nb", 0.3721, 0.2269, 0.5724], ["Y", 0.3952, 0.8491, 0.2979], ["Y", 0.8209, 0.4116, 0.4353], ["O", 0.8916, 0.7959, 0.7042], ["O", 0.1825, 0.0828, 0.7192], ["Y", 0.9621, 0.3291, 0.6974], ["Y", 0.9811, 0.0155, 0.6781], ["O", 0.5302, 0.1009, 0.3247], ["O", 0.1193, 0.7905, 0.6062], ["O", 0.3595, 0.6353, 0.256], ["Y", 0.4809, 0.0756, 0.4182], ["Y", 0.5069, 0.4419, 0.8454], ["H", 0.5814, 0.6454, 0.2247], ["H", 0.3094, 0.5914, 0.2219], ["H", 0.6455, 0.9536, 0.2301], ["H", 0.5263, 0.3766, 0.2252], ["H", 0.4083, 0.1845, 0.8949], ["H", 0.8712, 0.6518, 0.9081], ["H", 0.7406, 0.1634, 0.9002], ["H", 0.1215, 0.6326, 0.8843]]}, "structure_after_r2scan": {"lattice_angstrom": [[11.424, 0.0, 0.0], [-5.712, 9.894, 0.0], [0.0, 0.0, 23.468]], "sites_fractional": [["W", 0.2314, 0.7168, 0.0635], ["Se", 0.8965, 0.3844, 0.9916], ["Se", 0.8971, 0.3818, 0.1346], ["W", 0.3973, 0.048, 0.0629], ["Se", 0.0654, 0.7167, 0.9929], ["Se", 0.0656, 0.7166, 0.1355], ["W", 0.231, 0.2166, 0.062], ["Se", 0.8975, 0.8807, 0.9917], ["Se", 0.8971, 0.8823, 0.1352], ["W", 0.3986, 0.5496, 0.0627], ["Se", 0.0633, 0.2149, 0.9906], ["Se", 0.0646, 0.2157, 0.1337], ["W", 0.5633, 0.8818, 0.063], ["Se", 0.2315, 0.5494, 0.9919], ["Se", 0.2281, 0.5463, 0.1323], ["W", 0.5632, 0.3807, 0.0632], ["Se", 0.2291, 0.0472, 0.992], ["Se", 0.232, 0.0517, 0.1342], ["W", 0.7307, 0.7164, 0.0634], ["Se", 0.3989, 0.3843, 0.9913], ["Se", 0.397, 0.3822, 0.1337], ["W", 0.8984, 0.0482, 0.0627], ["Se", 0.565, 0.7163, 0.9913], ["Se", 0.5636, 0.7163, 0.1337], ["W", 0.7311, 0.2164, 0.0624], ["Se", 0.3971, 0.8816, 0.9915], ["Se", 0.398, 0.8827, 0.1348], ["W", 0.8988, 0.55, 0.0641], ["Se", 0.5634, 0.2148, 0.9913], ["Se", 0.5641, 0.2137, 0.1337], ["W", 0.064, 0.8821, 0.064], ["Se", 0.7302, 0.5487, 0.9935], ["Se", 0.7301, 0.5482, 0.1346], ["W", 0.0617, 0.3807, 0.062], ["Se", 0.7307, 0.0477, 0.9921], ["Se", 0.7321, 0.0501, 0.1333], ["O", 0.3117, 0.3394, 0.2719], ["O", 0.249, 0.968, 0.454], ["Y", 0.8442, 0.7213, 0.8078], ["O", 0.4853, 0.6962, 0.3498], ["O", 0.2835, 0.9415, 0.2605], ["Y", 0.6386, 0.9907, 0.6992], ["Y", 0.109, 0.5948, 0.5606], ["O", 0.8677, 0.5442, 0.7639], ["Y", 0.8685, 0.1048, 0.8122], ["Y", 0.5627, 0.7368, 0.8073], ["Y", 0.8617, 0.7493, 0.4312], ["O", 0.1123, 0.1923, 0.3998], ["Y", 0.8891, 0.0644, 0.4286], ["O", 0.526, 0.7494, 0.7118], ["Y", 0.7405, 0.1543, 0.5131], ["O", 0.0554, 0.2308, 0.6509], ["O", 0.178, 0.7812, 0.7213], ["Y", 0.6704, 0.6744, 0.6779], ["O", 0.7173, 0.5377, 0.4566], ["O", 0.0136, 0.5052, 0.6443], ["O", 0.0045, 0.6828, 0.492], ["O", 0.6429, 0.0842, 0.5963], ["O", 0.6388, 0.5942, 0.7623], ["O", 0.6744, 0.6779, 0.8635], ["Y", 0.6443, 0.3904, 0.7402], ["O", 0.7202, 0.8368, 0.422], ["Y", 0.3905, 0.5552, 0.5585], ["O", 0.3347, 0.0332, 0.5665], ["O", 0.1731, 0.4428, 0.5386], ["Y", 0.0948, 0.2219, 0.3079], ["O", 0.3545, 0.1769, 0.3871], ["Y", 0.7027, 0.8186, 0.3255], ["O", 0.8627, 0.0417, 0.3345], ["Y", 0.3073, 0.6956, 0.6937], ["O", 0.1305, 0.2403, 0.7989], ["O", 0.953, 0.9543, 0.8183], ["O", 0.8173, 0.0074, 0.5263], ["O", 0.5965, 0.2662, 0.451], ["O", 0.9301, 0.603, 0.2626], ["Y", 0.1694, 0.0864, 0.8124], ["O", 0.5371, 0.3491, 0.5499], ["O", 0.1695, 0.7079, 0.3246], ["O", 0.6158, 0.6283, 0.5859], ["Y", 0.1607, 0.4049, 0.4438], ["O", 0.2251, 0.4432, 0.3494], ["Y", 0.1751, 0.4451, 0.8151], ["Y", 0.6518, 0.2732, 0.6191], ["O", 0.7638, 0.1704, 0.4129], ["O", 0.1453, 0.0496, 0.3172], ["O", 0.9541, 0.3335, 0.7895], ["Y", 0.7494, 0.1631, 0.3206], ["O", 0.4269, 0.9205, 0.6651], ["Nb", 0.7261, 0.8359, 0.5591], ["O", 0.042, 0.5011, 0.4124], ["O", 0.6534, 0.9565, 0.7942], ["O", 0.5928, 0.6149, 0.2628], ["O", 0.4289, 0.343, 0.7587], ["O", 0.5578, 0.3332, 0.2488], ["O", 0.118, 0.0524, 0.5992], ["O", 0.3999, 0.5276, 0.4651], ["O", 0.7172, 0.2477, 0.7015], ["Y", 0.2648, 0.3085, 0.7033], ["Y", 0.4334, 0.895, 0.5651], ["Y", 0.0149, 0.4953, 0.3138], ["O", 0.0854, 0.5336, 0.8717], ["O", 0.753, 0.8885, 0.6358], ["Y", 0.0707, 0.8142, 0.2902], ["O", 0.5467, 0.9828, 0.485], ["Y", 0.4867, 0.7632, 0.4419], ["Y", 0.3804, 0.1523, 0.2912], ["O", 0.5475, 0.7812, 0.5361], ["Y", 0.7516, 0.5502, 0.5514], ["O", 0.3424, 0.2174, 0.8733], ["O", 0.7969, 0.2083, 0.8768], ["O", 0.2135, 0.4753, 0.7239], ["Y", 0.9736, 0.6528, 0.6859], ["O", 0.9585, 0.2949, 0.284], ["O", 0.6495, 0.3753, 0.8321], ["Y", 0.4869, 0.3777, 0.4444], ["O", 0.2875, 0.7205, 0.4955], ["Y", 0.1052, 0.9021, 0.5339], ["O", 0.3176, 0.3508, 0.6094], ["Y", 0.2609, 0.9657, 0.6655], ["Nb", 0.1636, 0.0424, 0.4023], ["Nb", 0.3979, 0.5089, 0.3147], ["O", 0.3881, 0.8508, 0.3903], ["Y", 0.7257, 0.518, 0.2955], ["Y", 0.0923, 0.2272, 0.5612], ["Y", 0.8621, 0.4265, 0.843], ["O", 0.8194, 0.7191, 0.3373], ["O", 0.0157, 0.9719, 0.4596], ["O", 0.512, 0.4635, 0.3557], ["Y", 0.1724, 0.7381, 0.4226], ["O", 0.6201, 0.9357, 0.2707], ["O", 0.796, 0.3947, 0.3423], ["O", 0.3868, 0.5563, 0.8372], ["O", 0.858, 0.0932, 0.72], ["O", 0.0654, 0.8443, 0.3824], ["O", 0.3154, 0.6745, 0.6049], ["O", 0.7338, 0.5065, 0.6498], ["O", 0.7987, 0.3735, 0.5409], ["O", 0.4365, 0.208, 0.6504], ["O", 0.9123, 0.6382, 0.8782], ["O", 0.8496, 0.7791, 0.5355], ["O", 0.9727, 0.2435, 0.4871], ["O", 0.2767, 0.2336, 0.5059], ["Nb", 0.365, 0.2206, 0.5746], ["Y", 0.3884, 0.8388, 0.2989], ["Y", 0.8118, 0.4032, 0.4362], ["O", 0.8845, 0.7898, 0.7053], ["O", 0.1753, 0.0749, 0.7198], ["Y", 0.9563, 0.3253, 0.698], ["Y", 0.973, 0.0093, 0.6788], ["O", 0.5231, 0.0919, 0.3254], ["O", 0.1127, 0.7829, 0.6066], ["O", 0.3557, 0.6288, 0.2562], ["Y", 0.4727, 0.0662, 0.4189], ["Y", 0.5016, 0.4427, 0.8424], ["H", 0.5695, 0.6379, 0.2266], ["H", 0.2995, 0.5811, 0.224], ["H", 0.6409, 0.9469, 0.2306], ["H", 0.5095, 0.3731, 0.2309], ["H", 0.4005, 0.1867, 0.8889], ["H", 0.8506, 0.6389, 0.9062], ["H", 0.7041, 0.1522, 0.8883], ["H", 0.105, 0.6182, 0.8886]]}, "definitions": "The barrier for holes is the channel's valence edge less the insulator's, and that for electrons is the insulator's conduction edge less the channel's. By our own rule, the glass's valence edge passes over one filled level for every 20 anions, which in oxides usually puts it 0.2 to 0.7 eV under the highest, and with nitrogen can put it further. Its conduction edge passes over up to as many empty levels that are spread over fewer than ten atoms.", "run_times": ["r²SCAN and HSE06 on the channel in our DFT code, 2 runs (3 to 12 atoms): 24 to 45 s each on 16 vCPUs (AMD EPYC, Intel Xeon).", "melt, quench and vibrations of the glass with PET-MAD, 6 runs (99 atoms): 1,892 to 1,961 s each on 4 vCPUs (AMD EPYC).", "r²SCAN relaxation of the glass in our DFT code, 6 runs (99 atoms): 139 to 394 s each on 16 vCPUs (AMD EPYC).", "levels of the glass in our DFT code, once with HSE06 and twice with dielectric-dependent PBE0, 6 runs (99 atoms): 186 to 513 s each on 16 vCPUs (AMD EPYC).", "melt and quench of the film with PET-MAD, 16 runs (126 atoms): 1,921 to 4,593 s each on 4 vCPUs (AMD EPYC).", "relaxation of the sheet on the film with PET-MAD and D3, 16 runs (162 atoms): 393 to 769 s each on 4 vCPUs (AMD EPYC, Intel Xeon).", "r²SCAN+rVV10 relaxation of the stack in our DFT code, 15 runs (162 atoms): 89 to 144 s each on 16 vCPUs (AMD EPYC, Intel Xeon).", "r²SCAN+rVV10 relaxation of the stack in our DFT code, with no result as it stopped with an error, 2 runs: 157 to 203 s each on 16 vCPUs (AMD EPYC)."]}